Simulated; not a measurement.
{"fragment": "SiH3Cl", "formula": "SiH3Cl", "covered_by": "Co*, 6 in the cell, or 5.4 a nm²", "face": "CoSi₂(111)", "about": "Part of a network of reactions for the thermal atomic layer deposition of CoSi2 on itself. The slab was cut from the crystal at rev-vdW-DF2's lattice (a = 5.349 Å), and is 10.7 Å thick, with its lowest 50% of atoms held and Si outermost. In rev-vdW-DF2 it had the lowest surface energy of 18 endings of 9 low-index faces that aren't polar, each in its smallest cell, at chemical potentials midway between those of the film's equilibria with its two neighbouring solids. In rev-vdW-DF2's tests of this slab with Cl, CO and an adatom, a finer k-mesh than the energies' moved an energy of adsorption by up to 0.02 eV (1.6%), a wider cell (where the site was the same) by 0.01 eV (1.2%), and more held layers by 0.09 eV (7.5%), where the percentages are of those energies' mean size.", "method": "Plane-wave PAW DFT in our DFT code. rev-vdW-DF2 made the structures and vibrations, from starts that learned potentials proposed, and r²SCAN+rVV10, optB88-vdW and RPBE are single points on those structures. optB88-vdW is close kin to rev-vdW-DF2, so their agreement shows little. RPBE has no dispersion, so it binds large fragments too weakly, to the slab and to each other. A star marks what is adsorbed. Energies are electronic, with no zero-point energy unless they say so. PET-MAD ran with D3 dispersion. The slab is Co36Si72, with its lowest 54 atoms held, in a cell of 1.12 nm² by 27.5 Å, with a dipole correction. Its k-mesh is 2×2 shifted for structures and 3×3 shifted for energies, which are extrapolated from a Gaussian smearing of 0.2 eV. Each energy had a search for lower electronic states. rev-vdW-DF2's also tested for a magnet, and the other methods have spin only where it found one. But r²SCAN+rVV10, which favours magnets, was tried with spin on this layer in any case. In a bond or a structure the slab's atoms are marked (s) and the layer's (l), and z is from the slab's highest atom under the layer alone. Atoms count as bonded within 1.22 times the sum of their covalent radii plus 0.1 Å, and hollows of different stacking aren't told apart. Wavenumbers are with the slab held still, so by the reduced mass the stretch of a bond to one of its atoms is too low, by up to about half where that atom is much the lighter. The layer is held still too, so the stretch of a heavy atom's bond to one of its light atoms can be several times too low. The layer serves as the surface. Its atoms stay near their places in the lowest arrangement found in which all touch the slab, and none of the slab's moves by over about 1.8 Å. Each energy is taken against that layer alone. Whatever the equation names is added to the whole layer. Whether such a layer would form, or last at a process's temperature, isn't tested here.", "the_layer_alone_in_rev-vdW-DF2": {"copies_by_their_bonds": {"Co to 3 Co and 4 Si": 6}}, "known_errors": ["Against 9 binding energies of H, O and small molecules on Ru, Rh and Ir, derived from measurements, the mean absolute error was 0.33 eV (29% of the mean size) in rev-vdW-DF2, 0.49 (43%) in r²SCAN+rVV10, 0.33 (29%) in optB88-vdW and 0.29 (25%) in RPBE. In rev-vdW-DF2, all of them were too strong. RPBE's error is mostly that of NH₃ and two alkanes, which it binds too weakly or not at all. In rev-vdW-DF2, 7 differences between them of over 0.2 eV (0.61 on average) were 25% off, and 100% had the right sign. So rev-vdW-DF2 missed our pass mark (0.2 eV and 25%, with differences under 50% off and 85% right in sign). Trends between faces are barely tested. No measured case had a halogen, a precursor or a large ligand, or was on Mo or a compound.", "That check is of clean faces. Among spectators only two values were checked, water's binding among O on Ru and CO's barrier to burning among O on Rh (with 0.44 of a layer, against the measured 0.5), and the mean absolute error was 0.18 eV (20% of the mean size) in rev-vdW-DF2, 0.33 (37%) in r²SCAN+rVV10, 0.18 (21%) in optB88-vdW and 0.27 (30%) in RPBE. These are too few for a pass.", "A lower arrangement may exist. A fragment that is no step's reactant has seldom had such a start.", "Of 161 random states and tops on covered faces, a search twice as long from another seed found one lower by over 0.1 eV for 29 (18%), by 1.12 eV at most, and only a higher one for 25. It found one for 1 of the 2 that had none.", "In 14 random cases with no spin in the narrower cells, VASP's r²SCAN+rVV10 gave the saddles' heights over their two ends within 0.008 eV of this program's on average (1.0% of their mean size), and 0.04 eV at worst."], "search": "The learned potential PET-MAD relaxed 40 starts, and then 16 changes to the lowest. The starts brought the free molecule down onto the layer, and as that could bond its centre to the surface, 24 more were docked. Another learned potential relaxed the lowest again, with more starts. DFT relaxed 2 of the proposed structures.", "reaction": "SiH3Cl(g) → SiH3Cl*", "its_energy_eV": {"covered": {"rev-vdW-DF2": -2.34, "r²SCAN+rVV10": -2.41, "optB88-vdW": -2.2, "RPBE": -1.42, "range": "0.99 eV, 47% of their mean size (0.21 eV without RPBE)", "signs": "agree"}, "clean": {"rev-vdW-DF2": -0.29, "r²SCAN+rVV10": -0.29, "optB88-vdW": -0.36, "RPBE": 0.14}}, "rise_from_the_clean_face_eV": {"rev-vdW-DF2": -2.05, "r²SCAN+rVV10": -2.12, "optB88-vdW": -1.84, "RPBE": -1.56, "range": "0.56 eV, 30% of their mean size (0.28 eV without RPBE)", "signs": "agree"}, "in_rev-vdW-DF2": {"bonded": "Si to 2 Co and 1 Si; H to 1 Co (×2); Cl to 1 Co", "bonded_on_the_clean_face": "no bond to the slab", "bonds_to_the_slab_Å": {"Si1–Co(l)": [2.29, 2.3], "Si1–Si(s)": [2.65], "H2–Co(l)": [1.53], "H4–Co(l)": [1.53], "Cl5–Co(l)": [2.31]}, "own_bonds_Å": {"Si1–H2": 1.87, "Si1–H3": 1.49, "Si1–H4": 1.9, "Si1–Cl5": 2.22}, "bader_charge_e": -0.12, "bader_charges_e": {"Si1": 1.73, "H2": -0.28, "H3": -0.63, "H4": -0.27, "Cl5": -0.67}, "work_function_eV": {"the_layer_alone": 4.79, "with_it": 4.98}, "wavenumbers_cm-1": "86 137 190 194 264 285 352 361 474 637 697 790 1828 1837 2127", "structure_Å": "Si1 0.00 0.00 1.84; H2 1.87 -0.04 1.88; H3 0.00 0.69 3.17; H4 -1.90 0.00 1.88; Cl5 0.00 -2.12 2.52; Si(s) 0.00 1.53 -0.32; Co(l) -1.74 0.31 0.40; Co(l) 1.76 0.32 0.40; Co(l) 0.00 -2.94 0.37"}, "notes": ["SiH3Cl* is bound differently on the clean face (no bond to the slab), so the two faces' values are of unlike states."], "doubts": ["Some of these results are doubtful; see the notes after them."], "notes_on_the_results": {"doubts": ["SiH3Cl* has a moment in r²SCAN+rVV10 that differs from rev-vdW-DF2's by over 2 μB, so that energy may include the slab's own magnetism.", "In rev-vdW-DF2 1 of 2 starts of SiH3Cl* didn't stay as they were. The lowest of those became SiH2Cl* + H*, 0.03 eV below the given state, which may be short-lived.", "On PET-MAD 31 of 40 starts of SiH3Cl* broke up, so it may split as it lands. Its state is only the lowest that stayed whole.", "The layer alone has a moment in r²SCAN+rVV10 that differs from rev-vdW-DF2's by over 2 μB, so that energy may include the slab's own magnetism."]}, "run_times": ["a search for a fragment's layers with the learned potential PET-MAD (134 atoms): 1,951 s on 16 vCPUs (AMD EPYC).", "anneals by molecular dynamics, and relaxations with a learned potential, and not DFT (114 atoms): 98 s on one shared H100.", "relaxations with a learned potential, and not DFT, 2 runs (114 to 119 atoms): 1 to 8 s each on one shared H100.", "rev-vdW-DF2 relaxation of a slab in our DFT code, 6 runs (114 to 119 atoms): 121 to 485 s each on 16 vCPUs (AMD EPYC, Intel Xeon).", "rev-vdW-DF2 single point on a slab in our DFT code, with a search for lower electronic states, 3 runs (114 to 119 atoms): 68 to 425 s each on 16 vCPUs (AMD EPYC, Intel Xeon).", "a search for a fragment's poses with the learned potential PET-MAD (119 atoms): 589 s on 16 vCPUs (AMD EPYC).", "r²SCAN+rVV10 single point on a slab in our DFT code, with a search for lower electronic states, 2 runs (114 to 119 atoms): 173 to 328 s each on 16 vCPUs (AMD EPYC, Intel Xeon).", "optB88-vdW single point on a slab in our DFT code, with a search for lower electronic states, 2 runs (114 to 119 atoms): 67 to 173 s each on 16 vCPUs (AMD EPYC, Intel Xeon).", "RPBE single point on a slab in our DFT code, with a search for lower electronic states, 2 runs (114 to 119 atoms): 49 to 55 s each on 16 vCPUs (AMD EPYC).", "r²SCAN+rVV10 single point on a slab in our DFT code, with a search for lower electronic states, 2 runs (114 to 119 atoms): 452 to 503 s each on 32 vCPUs (AMD EPYC, Intel Xeon).", "rev-vdW-DF2 force constants of an adsorbate by finite differences in our DFT code (119 atoms): 491 s on 16 vCPUs (AMD EPYC)."]}